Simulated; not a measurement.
{"material": "P4/mmm MnPt(110) on Pnma PtSi(101)", "family": "joints between two conductors", "design": {"substrate": "PtSi", "film": "MnPt", "fit": 1}, "method": "One abrupt interface between two stoichiometric slabs in vacuum, at 0 K, with the film strained to the substrate. Indices are on the axes of each space group's standard setting. Each crystal was relaxed beforehand in r²SCAN+rVV10 in VASP. The learned potential PET-MAD ranked its faces and endings, and with D3 chose the arrangement, and but for magnetic metals and some other magnets set the film's thinning and inner displacements and each slab's far face, which DFT holds as they are. r²SCAN+rVV10 in our DFT code (PAW, 480 eV, dipole correction) relaxed up to 6 Å on each side of the interface, and the same atoms of each slab alone, for up to three pairs of endings. The values are those of the pair with the highest work of separation less the cost of its two cuts, which is the potential's less what the bare slabs gain in DFT.", "check_against_measurements": {"summary": "The works were compared with published values for 30 pairs. The 6 pairs of solid elements, whose values rest on estimated surface energies, were 0.27 J/m² off (root mean square), but the 24 of a metal on a carbide, nitride or boride, mostly measured as liquid drops and then raised by 28% (the median by which the solid metals' calculated surface energies exceed their liquids' measured surface tensions), were 1.3 J/m² too high on average, and their differences hardly beat predicting none (1.15 against 1.26 J/m²). The work functions of 41 faces, nearly all of elements, were 0.31 eV off, and 0.11 eV too low on average. Works between other compounds, and the distance, are unchecked. About a fifth of the library was added after this comparison: most of its magnets, ordered alloys and semimetals, every crystal of over 24 atoms, and those with Pr, Nd or a noble gas.", "properties": {"work of separation": {"bar": "missed, with an error in a change of 1.18 J/m², against a bar of 0.45 and 1.44 for predicting no change", "least_change_taken_as_resolved": "1.45 J/m²"}, "contact potential": {"bar": "missed, with an error in a change of 0.41 eV, against a bar of 0.30 and 0.82 for predicting no change", "least_change_taken_as_resolved": "0.45 eV"}}}, "warnings": ["r²SCAN often makes a magnetic metal's moments too large, as it may MnPt's.", "Nothing tests how far the two crystals would react in time, or whether this interface could be grown. Other faces, endings or oxygen contents can give very different values."], "substrate": {"formula": "PtSi", "space_group": "Pnma", "lattice_lengths_A": [5.611, 3.606, 5.932], "face": "(101)", "cells_in_the_ending": 1, "outer_planes_before_relaxing": "Pt₂Si, Si at 0.9 Å, Si at 1.7 Å, Pt₂Si at 2.5 Å", "on_the_relaxed_bare_face": "each element's outermost atom lies at a depth of 0.0 Å for Si and 0.1 Å for Pt", "bare_work_function_eV": 5.13}, "film": {"formula": "MnPt", "space_group": "P4/mmm", "lattice_lengths_A": [2.826, 2.826, 3.649], "face": "(110)", "cells_in_the_ending": 1, "outer_planes_before_relaxing": "MnPt, MnPt at 2.0 Å", "on_the_relaxed_bare_face": "each element's outermost atom lies at a depth of 0.0 Å for Mn and 0.2 Å for Pt", "note": "The lattice lengths are the unstrained crystal's, and the bare levels the strained film's.", "bare_work_function_eV": 4.51}, "fit": "2 cells of MnPt(110) on 1 of PtSi(101), with [001] along [010], in 29.4 Å² and 48 atoms; the film is strained by +2.2% and −1.2% in the plane and −0.5% along its normal", "values": {"work_of_separation_J_per_m2": 3.5, "shortest_distance_across_A": 2.42, "contact_potential_eV": -0.62}, "standard_errors": {}, "definitions": {"work_of_separation_J_per_m2": "The energy to part the interface into two relaxed slabs, with the film still strained.", "shortest_distance_across_A": "The shortest distance between an atom of the substrate and one of the film.", "contact_potential_eV": "The film's work function less the substrate's, on the bare faces that join."}, "search": ["the learned potential PET-MAD, with D3's dispersion, relaxed 32 placings, and has a work of separation of 3.80 J/m² for this one", "PtSi ends, before relaxing and in one cell of its face, in Pt₂Si, Si at 0.9 Å, Si at 1.7 Å, Pt₂Si at 2.5 Å", "MnPt ends, before relaxing and in one cell of its face, in MnPt, MnPt at 2.0 Å", "MnPt's (110) is (100) on the fcc-like axes that are often used for it", "the potential has no spin, and was given V in place of Mn", "in the search, magnetic MnPt kept its bulk's structure throughout"], "other_endings": [], "bonding": "shortest distance across 2.42 Å (Pt–Si, the film's atom first); contacts within 1.17 times their covalent radii and 0.7 Å of both atoms' shortest: Pt–Si 6.8 per nm² at 2.42–2.53 Å, Mn–Pt 10.2 per nm² at 2.53–2.82 Å, Pt–Pt 10.2 per nm² at 2.70–2.97 Å, Mn–Si 6.8 per nm² at 2.84 Å", "magnetism": ["bulk MnPt is antiferromagnetic, with 4.0 µB on Mn, which came lowest from 6 collinear starts in VASP's r²SCAN before it was relaxed, by 72 meV for each magnetic atom; longer and non-collinear orders weren't tried, and the real crystal's may differ", "in our DFT code's spheres, which differ from VASP's, its magnetic atoms nearest the interface have 3.9 to 4.2 µB on Mn, against 4.3 µB on Mn at the bare face; inside the slab they have 4.0 µB on Mn", "MnPt's cells are counted as magnetic ones, and its slab's moments needn't cancel", "with spins started as in the bulk, the joined cell has 0.1 µB, and its parts −0.1"], "moments_of_the_structures_atoms_bohr_magnetons": [-0.0, -0.0, -0.0, -0.0, -0.0, 0.0, -0.0, -0.0, -0.0, 0.0, -0.0, -0.0, -0.0, 0.0, 0.0, 0.01, 0.0, 0.01, 0.0, -0.0, 0.01, -0.01, 0.01, 0.07, -0.03, -4.23, 4.03, -0.03, 0.02, -4.03, 4.01, -0.03, 0.06, -3.93, 3.93, 0.08, -0.03, -4.23, 4.03, -0.03, 0.01, -4.03, 4.04, 0.0, 0.01, -4.0, 4.24, 0.08], "structure": {"cell_A": [[3.606, 0.0, 0.0], [0.0, 8.165, 0.0], [0.0, 0.0, 35.84]], "symbols": "Pt Pt Si Si Si Si Pt Pt Pt Pt Si Si Si Si Pt Pt Pt Pt Si Si Si Si Pt Pt Pt Mn Mn Pt Pt Mn Mn Pt Pt Mn Mn Pt Pt Mn Mn Pt Pt Mn Mn Pt Pt Mn Mn Pt", "substrate_atoms": 24, "positions_from_the_learned_potential_A": [[2.7, 4.35, 6.74], [0.9, 0.2, 6.78], [0.9, 5.94, 6.64], [0.9, 2.58, 7.3], [2.7, 0.48, 8.21], [2.71, 5.23, 8.88], [2.7, 2.79, 9.14], [0.91, 6.8, 9.17], [2.71, 0.4, 10.66], [0.9, 4.45, 10.72], [0.9, 2.04, 10.84], [0.9, 6.82, 11.54], [2.7, 4.74, 12.31], [2.72, 1.37, 12.99], [2.68, 7.11, 13.12], [0.97, 3.04, 13.15], [2.82, 4.83, 14.74], [0.85, 0.69, 14.65], [0.98, 6.44, 14.93], [0.88, 2.97, 15.55], [2.78, 0.92, 16.65], [2.81, 5.77, 17.24], [2.65, 3.21, 17.02], [1.0, 7.49, 17.07], [2.91, 6.46, 29.2], [1.11, 4.42, 29.2], [1.11, 6.46, 27.21], [2.91, 4.42, 27.21], [2.91, 6.46, 25.22], [1.11, 4.42, 25.22], [1.11, 6.46, 23.24], [2.91, 4.42, 23.24], [2.91, 6.46, 21.25], [1.11, 4.42, 21.25], [1.11, 6.46, 19.26], [2.91, 4.42, 19.26], [2.91, 2.38, 29.2], [1.11, 0.34, 29.2], [1.11, 2.38, 27.21], [2.91, 0.34, 27.21], [2.91, 2.38, 25.22], [1.11, 0.34, 25.22], [1.11, 2.38, 23.24], [2.91, 0.34, 23.24], [2.91, 2.38, 21.25], [1.11, 0.34, 21.25], [1.11, 2.38, 19.26], [2.91, 0.34, 19.26]], "relaxed_positions_A": [[2.7, 4.35, 6.74], [0.9, 0.2, 6.78], [0.9, 5.94, 6.64], [0.9, 2.58, 7.3], [2.7, 0.48, 8.21], [2.71, 5.23, 8.88], [2.7, 2.79, 9.14], [0.91, 6.8, 9.17], [2.71, 0.4, 10.66], [0.9, 4.45, 10.72], [0.9, 2.04, 10.84], [0.9, 6.82, 11.54], [2.7, 4.74, 12.31], [2.72, 1.4, 13.02], [2.69, 7.16, 13.12], [0.94, 3.05, 13.16], [2.75, 4.86, 14.66], [0.89, 0.73, 14.72], [0.93, 6.44, 14.99], [0.92, 3.07, 15.59], [2.73, 1.04, 16.65], [2.74, 5.86, 17.38], [2.72, 3.41, 17.07], [0.94, 7.48, 17.1], [2.74, 6.59, 29.28], [0.94, 4.54, 29.28], [0.94, 6.59, 27.29], [2.74, 4.54, 27.29], [2.74, 6.59, 25.31], [0.94, 4.54, 25.31], [0.94, 6.61, 23.33], [2.74, 4.53, 23.33], [2.74, 6.64, 21.4], [0.94, 4.54, 21.36], [0.94, 6.57, 19.46], [2.74, 4.65, 19.47], [2.74, 2.5, 29.28], [0.94, 0.46, 29.28], [0.94, 2.5, 27.29], [2.74, 0.46, 27.29], [2.74, 2.5, 25.31], [0.94, 0.46, 25.31], [0.94, 2.5, 23.27], [2.74, 0.49, 23.3], [2.74, 2.49, 21.25], [0.94, 0.51, 21.19], [0.93, 2.58, 19.07], [2.74, 0.5, 19.12]], "largest_force_eV_per_A": 0.055}, "run_times": ["structure search with the learned potential PET-MAD and D3 (48 atoms): 100 s on 16 vCPUs (AMD EPYC).", "r²SCAN+rVV10 relaxation of a slab in our DFT code, 3 runs (24 to 48 atoms): 61 to 540 s each on 16 vCPUs (Intel Xeon).", "r²SCAN+rVV10 single point of a slab in our DFT code, 3 runs (24 to 48 atoms): 46 to 187 s each on 16 vCPUs (Intel Xeon)."]}